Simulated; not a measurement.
{"formula": "Cs2Se2O5", "space_group": "Cm", "property": "band gap under pressure", "method": {"name": "r²SCAN+rVV10, from cells of slightly less and more volume with the shape and atoms relaxed, at 0 K", "program": "dft", "known_error": "In our tests of r²SCAN on nine mostly stiff crystals without moments, the gap's dE/d ln V was on average 1.0 eV from the measured one and its dE/dP 7 meV per GPa, though a soft crystal's error per GPa can be many times that."}, "notes": ["The remaining notes are on the crystal's structure and ground state.", "The gap in r²SCAN+rVV10 is typically 20 to 30% too narrow, by our tests."], "caution": "Some of these results are doubtful; see the notes after them.", "structure": {"cell": {"a": 7.783, "b": 11.993, "c": 4.027, "beta": 94.38}, "sites": [["Cs", "4b", 0, 0.2376, 0], ["Se", "2a", 0.2549, 0, 0.3573], ["Se", "2a", 0.6654, 0, 0.5602], ["O", "2a", 0.4769, 0, 0.2379], ["O", "4b", 0.2556, 0.113, 0.5975], ["O", "4b", 0.2658, 0.3883, 0.4272]], "relaxed_in": "r²SCAN+rVV10", "starting_structure": "a calculated one from the Alexandria database"}, "values": {"gap_slope_with_pressure_meV_per_GPa": -45.2, "gap_slope_with_log_volume_eV": 1.03, "least_direct_gap_slope_with_log_volume_eV": -0.28, "hydrostatic_bulk_modulus_GPa": 22.8}, "ground_state": {"method": "r²SCAN+rVV10", "program": "dft", "energy_above_hull_meV_per_atom": 28, "band_gap_eV": 3.91, "magnetic_order": "none"}, "notes_on_the_results": {"notes": ["With 2% less and more volume (steps of 0.02 in ln V), and the shape and atoms relaxed, the pressure changes by +0.48 and −0.43 GPa, which is a bulk modulus of 22.8 GPa. Each 1% of volume changes a by 0.43%, b by 0.06% and c by 0.49%, and the angles too.", "The r²SCAN+rVV10 gap changes by −21 meV when squeezed and by +20 meV when stretched, so dE/d ln V is 1.03 eV and dE/dP is −45.2 meV per GPa.", "The least direct gap changes by +6 meV when squeezed and by −5 meV when stretched, so its dE/d ln V is −0.28 eV and its dE/dP is 12.1 meV per GPa.", "A slope of under 1 eV in the volume is within the method's error, so even its sign is unsure.", "The remaining notes are on the crystal's structure and ground state.", "The crystal's relaxation began in space group P1 with 9 atoms in the primitive cell, and ended within 0.03 Å of the higher symmetry of space group Cm.", "The crystal lies 28 meV per atom above another structure of this formula, one built by analogy with a form of Cs₂Te₂O₅, in space group Pbca."]}, "run_times": {"this_property": ["r²SCAN+rVV10 relaxation in a fixed cell, 11 runs (9 atoms, 240 k-points): from 8 s (1 step) to 62 s (9 steps) on 16 vCPUs, summing to 6.1 min.", "r²SCAN+rVV10 single point with band energies, 3 runs (9 atoms, 54 k-points): from 4 s (bands at 54 k-points) to 5 s (bands at 86 k-points) on 16 vCPUs (AMD EPYC), summing to 14 s.", "Together these used 1.7 vCPU-hours."]}}